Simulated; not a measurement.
{"formula": "MgSnP2", "space_group": "I-42d", "property": "point defect", "of": {"defect": "Al on Mg's site"}, "method": {"name": "HSE06 supercell at one k-point, with the atoms held where r²SCAN left them after a search in PBEsol, and corrected for its size", "program": "VASP 6.6.1, with our DFT code for the band gap and the permittivities, and pydefect 0.10.1 for the correction", "known_error": "Twenty donors' levels were 0.13 eV from measured ones on average, but the eight deeper than 0.1 eV were 0.3 off and the worst 1.2."}, "notes": ["Charges from +1 to −3 were calculated, in a supercell of 48 atoms whose images lie 11.0 Å apart. There, at one mean-value k-point, away from Γ, VASP relaxed 18 defect structures with PBEsol, and then, with r²SCAN, the best at each charge that the defect held. A relaxation stops, often at its first step in the second functional, once it is predicted to gain under 4 meV more in the first or 8 meV in the second, and that gain is counted. One that runs out of steps may have up to 50 meV left. The size correction (after Kumagai and Oba) uses a static permittivity of 10.4 to 11.1 by axis.", "VASP then ran HSE06 on three of the defect's structures and on the perfect cell, with the atoms held. Those are the states that were stable in r²SCAN or might become so, and the hybrid hasn't tested any other charge. The valence-band top is the perfect cell's highest level, moved by r²SCAN's step from its k-point to the true top, and the gap of 2.1 eV is HSE06's by our DFT code. These values leave out spin–orbit coupling, which hardly changes the ground state's gap.", "Only the nearest neighbours are listed, so longer bonds may be left out.", "The remaining notes are on the crystal's structure and ground state.", "The gap in r²SCAN is typically 20 to 30% too narrow, by our tests."], "caution": "Some of these results are doubtful; see the notes after them.", "structure": {"cell": {"a": 5.901, "c": 11.496}, "sites": [["Mg", "4a", 0, 0, 0], ["Sn", "4b", 0, 0, 0.5], ["P", "8d", 0.2537, 0.25, 0.125]], "relaxed_in": "r²SCAN", "starting_structure": "a calculated one from the Materials Project"}, "values": {"host_band_gap_eV": 2.09, "stable_charges": [1, 0], "further_charges_may_be_stable": true, "transition_levels": [{"charges": "+1/0", "above_valence_band_eV": null, "below_conduction_band_eV": null}]}, "ground_state": {"method": "r²SCAN", "program": "our DFT code", "energy_above_hull_meV_per_atom": 0, "magnetic_order": "none"}, "notes_on_the_results": {"notes": ["As the Fermi level rises through the gap, the defect's charge goes from +1 to 0. (+1/0) isn't settled: at a charge of 0, the search for a trapped electron found only one that has at most a quarter of its orbital on any one atom, and whose depth this method can't give. It isn't known whether the defect can turn negative.", "Counting from the valence-band top, the study from r²SCAN's energies, in the same gap, has (+1/0) at 2.07 eV.", "At a charge of +1, it has 4 P at 2.42 Å, where Mg had 4 P at 2.55 Å.", "At a charge of −1 the extra electrons spread widely from each of the search's usual starting structures that settled in PBEsol, whose conduction band lies too low. A DX centre isn't ruled out.", "These further numbers aren't settled. By HSE06's own states, at +1, 0 and −1, (+1/0) lies 0.01 eV inside the conduction band. The energy of an electron in a wide orbital depends on the cell. At its one k-point, the perfect crystal's lowest empty level lies 0.66 eV above the conduction-band bottom, and the electron gains up to 0.11 eV by exchange with itself."]}, "run_times": {"this_property": ["Our DFT code, r²SCAN single point (8 atoms, 75 k-points): 9 s on 4 vCPUs (Intel Xeon Platinum 8488C).", "Our DFT code, HSE06 single point with band energies (8 atoms, 75 k-points, bands at 3 k-points): 26 s on 16 vCPUs (AMD EPYC).", "Our DFT code, r²SCAN single point with band energies (8 atoms, 5×5×5 k-mesh, bands at 4 k-points): 4 s on 4 vCPUs (AMD EPYC 9R45).", "Our DFT code, r²SCAN DFPT Γ-point phonons, permittivity and Born charges with their ground state (8 atoms, 75 k-points, 7×7×7 k-mesh for the density and further k-points of its own for the field's response): 73 s on 4 vCPUs (Intel Xeon 6975P-C).", "pydefect, finite-size charge corrections, 30 runs: 2 to 3 s each on 4 vCPUs, summing to 61 s.", "Its runs, timed or not, include those on the perfect crystal, and the semilocal search for the defect's structures."]}}